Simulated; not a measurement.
{"property": "XPS core-level shifts at a defect", "host": "4H-SiC", "formula": "SiC", "space_group": "P6_3mc", "defect": "O on a site of C next to S on a site of C", "symbol": "O_C–S_C(0)", "charge": 0, "series": ["Core-level shifts of O in 4H-SiC", "Core-level shifts of S in 4H-SiC", "Core-level shifts of the host's atoms around a guest on a site of C next to S on a site of C in 4H-SiC"], "method": "Every value is calculated by DFT, and not measured, in the plane-wave PAW program VASP 6.6.1. The cell has 160 sites, on a lattice from r²SCAN in our DFT code, with one mean-value k-point, a cutoff of 410 eV and the PAW files C, O, S_GW and Si_GW. The start is the lowest state of this charge in an earlier search of many sites, shapes and spins, in r²SCAN and HSE06. Its relaxation is in the meta-GGA r²SCAN, as a closed shell. That state's bonds, charges and core levels are used to choose at most three atoms, within 5.5 Å of the defect. On that structure, r²SCAN, the screened hybrid HSE06 and the GGA PBEsol give each one's binding energy as the difference of two total energies (ΔSCF), without and with a whole core hole. Its electron leaves the cell, the valence electrons relax, and the atoms and the other core electrons are held. The hole has no spin, and there is no spin–orbit coupling. Such an energy holds a constant of the PAW file, so only its shift is given, from a reference in the same supercell. Our own code aligns each cell with the perfect one by its far atoms' core levels, and takes out the potential of a charged defect's images, as Kumagai and Oba's point charges (Phys. Rev. B 89, 195205) in the crystal's calculated static permittivity. Bader charges are from critic2, with the smooth valence density summed in the whole density's basins, so they can differ from all-electron ones. The warm-ups start from neutral atoms' density, which in a charged cell draws a harmless warning from VASP's mixer (BRMIX).", "definitions": "A positive shift is to a higher binding energy. It's that between two peaks of one sample, with one Fermi level, in the limit of few defects. A defect that moves the Fermi level also moves all the peaks together, which isn't counted. A charged defect's own potential is counted, with no screening by free carriers or by a nearby defect of the other sign. The initial-state part is from the Kohn–Sham core level in the ground state, and the screening part is the rest, which is negative where the electrons screen the hole better than at the reference. The final state is the one that an SCF with a closed shell reached, and there are no satellites, widths or intensities. Few atoms lie beside a dilute defect, so a shift doesn't show that its peak could be seen. A small v is a vacancy.", "lab_check": "This method missed its lab check, whose mark was a mean miss of 25%. On 36 shifts of a host's atom with one or two known bonds changed, r²SCAN's mean miss was 0.63 eV, or 56% of the measured shifts' mean size (59% in HSE06 and 52% in PBEsol). Of the 34 that were measured at 0.3 eV or more, it gave 33 the right sign and 1 almost no shift, but it gave the smaller shift of Si–H in silicon the wrong sign. All are lines of O, C, Si, Ge or As, so no metal's line was checked, and none was measured at a lone defect in a bulk crystal. They are of the same bond at a surface, at an interface or in a film, where its strain, screening and charge differ. Our shift was too large in 13 of the 14 where our defect was charged (mostly O–H), and too small in 15 of the 22 where it was neutral. On 6 shifts between two forms of a guest, mostly in heavily doped or implanted samples, r²SCAN's mean miss was 2.55 eV (89%), with every sign right. Most of that miss is from two shifts in SiO₂ between forms of opposite charge, which it made about 2.5 times too large.", "known_error": "In our tests in r²SCAN, a cell about twice as large moved 35 shifts at 16 charged defects by a mean 0.02 eV (1.5% of their mean size) and at most 0.08, and 12 shifts at 6 neutral ones by a mean 0.04 eV (6%) and at most 0.15, at a deep defect in silicon. A cutoff of 600 eV with harder PAW files for the light elements moved 20 shifts by a mean 0.01 eV (0.7%). Like atoms' core levels in the perfect cells differ by up to 0.04 eV, and mostly by under 0.01, so a shift of under 0.1 eV means little. Searching 61 defects again, with three times the random moves, found a lower state at 7 of their 183 stable charges (4%).", "notes": ["In our tests on a few gas molecules, the frozen core of this PAW file for S made S 2p shifts about 6% larger than all-electron ΔSCF's in PySCF.", "In our tests on a few gas molecules, the frozen core of this PAW file for Si made Si 2p shifts about 10% larger than all-electron ΔSCF's in PySCF with bonds to F or Cl, and about 20% with bonds to O."], "lines": [{"line": "O 1s", "atom": "O1", "which": "the defect's own O", "neighbours_in_r²SCAN": "2 Si at 1.62 to 1.67 Å", "Bader_charge_in_r²SCAN_e": -1.66, "against": "the line of O_C(+2) in the same crystal", "shift_eV": {"r²SCAN": -3.44, "HSE06": -3.46, "PBEsol": -3.16}, "agreement_between_methods": "The three methods agree on the sign. They span 0.30 eV, or 9% of their mean size.", "parts_in_r²SCAN_eV": {"initial_state": -3.95, "screening": 0.51}, "alignment_and_images_included_in_r²SCAN_eV": -0.58, "reference_sites_in_r²SCAN": [{"neighbours": "4 Si at 2.00 to 2.02 Å", "Bader_charge_e": -1.66}]}, {"line": "S 2p", "atom": "S2", "which": "the defect's own S", "neighbours_in_r²SCAN": "4 Si at 2.12 to 2.58 Å and 1 O at 2.44 Å", "Bader_charge_in_r²SCAN_e": -1.52, "against": "the line of S_C(+2) in the same crystal", "shift_eV": {"r²SCAN": -1.63, "HSE06": -1.64, "PBEsol": -1.55}, "agreement_between_methods": "The three methods agree on the sign. They span 0.09 eV, or 6% of their mean size.", "parts_in_r²SCAN_eV": {"initial_state": -1.68, "screening": 0.05}, "alignment_and_images_included_in_r²SCAN_eV": -0.66, "reference_sites_in_r²SCAN": [{"neighbours": "4 Si at 2.18 to 2.19 Å", "Bader_charge_e": -1.59}]}, {"line": "Si 2p", "atom": "Si4", "which": "the Si whose bonds the defect changes most, or one of several such, which is on or near a site of its own, 1.7 Å from the nearest part of the defect", "neighbours_in_r²SCAN": "1 O at 1.67 Å, 2 C at 1.88 to 1.91 Å, 2 Si at 2.32 to 2.62 Å and 1 S at 2.58 Å", "Bader_charge_in_r²SCAN_e": 1.91, "against": "the line of Si on the same kind of site in the perfect crystal", "shift_eV": {"r²SCAN": -0.35, "HSE06": -0.34, "PBEsol": -0.29}, "shift_from_the_mean_line_of_all_its_sites_eV": {"r²SCAN": -0.37, "HSE06": -0.36, "PBEsol": -0.31}, "agreement_between_methods": "The three methods agree on the sign. They span 0.06 eV, or 18% of their mean size.", "parts_in_r²SCAN_eV": {"initial_state": -0.15, "screening": -0.2}, "alignment_and_images_included_in_r²SCAN_eV": 0.09, "reference_sites_in_r²SCAN": [{"is_this_atom's": true, "share": 0.5, "neighbours": "4 C at 1.88 to 1.89 Å", "Bader_charge_e": 2.74, "shift_from_the_mean_eV": -0.02}, {"share": 0.5, "neighbours": "4 C at 1.89 to 1.90 Å", "Bader_charge_e": 2.73, "shift_from_the_mean_eV": 0.02}]}], "structure_in_r²SCAN": {"shape": "One O lies between the sites, with 2 Si at 1.62 to 1.67 Å. One S lies on a 4-fold site of C, with 4 Si at 2.12 to 2.58 Å and 1 O at 2.44 Å. Those two atoms are 2.44 Å apart. Of the host's other atoms, these have drawn together: Si–Si from 3.08 to 2.32 Å. The site of C that holds O is of kind 2 of 2, which has 4 Si at 1.89 Å in the perfect crystal. The site of C that holds S is of kind 1 of 2, which has 4 Si at 1.88 to 1.90 Å in the perfect crystal.", "largest_force_eV_per_Å": 0.02, "triplet_above_the_closed_shell_at_this_structure_and_k_point_eV": 0.96, "nearest_and_most_shifted_atoms": {"columns": "atom, x, y and z (Å from the defect's middle), Bader charge (e), and initial-state shift (eV; C 1s, O 1s, S 2p and Si 2p) from its own site in the perfect crystal, or for one of the defect's own atoms from its reference", "rows": ["O1 0.339 -0.538 1.040 -1.66 -3.95", "S2 -0.339 0.538 -1.040 -1.52 -1.68", "Si3 -0.577 -1.325 2.123 +2.85 +0.29", "Si4 1.668 -0.671 0.036 +1.91 -0.15", "Si5 -0.371 0.568 -3.155 +2.73 +0.50", "Si6 -0.342 2.534 -0.273 +2.72 +0.54", "Si7 -2.114 -0.443 -0.279 +2.73 +0.61", "C8 -2.067 -0.354 1.568 -2.74 -0.05", "Si9 1.353 1.406 2.210 +1.86 -0.55", "C10 -0.391 -3.067 1.530 -2.75 -0.11", "Si11 2.809 -1.142 2.005 +2.02 -0.55", "C12 1.209 -2.180 -0.986 -2.75 -0.17", "Si13 -0.344 -3.012 -0.355 +2.74 +0.06", "C14 -0.306 2.286 1.561 -2.67 +0.37", "C15 1.193 -0.339 -3.540 -2.72 +0.23", "C16 2.742 0.566 -0.937 -2.71 +0.17", "C17 2.748 -3.054 1.557 -2.72 -0.31", "C18 4.401 -0.295 1.534 -2.78 -0.43"]}, "references": {"O_C(+2)": "One O lies on a 4-fold site of C, with 4 Si at 2.00 to 2.02 Å. The site of C that holds O is of kind 1 of 2, which has 4 Si at 1.88 to 1.90 Å in the perfect crystal.", "S_C(+2)": "One S lies on a 4-fold site of C, with 4 Si at 2.18 to 2.19 Å. The site of C that holds S is of kind 1 of 2, which has 4 Si at 1.88 to 1.90 Å in the perfect crystal."}, "primitive_cell_Å": ["3.0779 0.0000 0.0000", "-1.5390 2.6655 0.0000", "0.0000 0.0000 10.0772"], "supercell_matrix": [[0, 4, 0], [2, -1, -1], [-5, -2, 0]], "nearest_image_Å": 12.3}, "run_times": ["r²SCAN relaxation in VASP, with core levels and a triplet's single point, 3 runs (160 atoms): 292 to 726 s each on 16 vCPUs (AMD EPYC, Intel Xeon).", "r²SCAN relaxation of the perfect cell in VASP, with core levels and Bader charges (160 atoms): 369 s on 16 vCPUs (AMD EPYC).", "r²SCAN single point in VASP, and its Bader charges in critic2, 4 runs (160 atoms): 228 to 310 s each on 16 vCPUs (AMD EPYC).", "r²SCAN single points without a core hole and with each, in VASP, from a semilocal warm-up, 5 runs (160 atoms): 341 to 752 s each on 16 vCPUs (AMD EPYC).", "HSE06 single point without a core hole, in VASP, from a semilocal warm-up, 4 runs (160 atoms): 489 to 713 s each on 16 vCPUs (AMD EPYC, Intel Xeon).", "HSE06 single point with a core hole, in VASP, from a semilocal warm-up, 9 runs (160 atoms): 397 to 757 s each on 16 vCPUs (AMD EPYC, Intel Xeon).", "PBEsol single points without a core hole and with each, in VASP, from a semilocal warm-up, 5 runs (160 atoms): 113 to 299 s each on 16 vCPUs (AMD EPYC).", "PBEsol single point without a core hole, in VASP, from a semilocal warm-up (160 atoms): 72 s on 16 vCPUs (AMD EPYC)."]}